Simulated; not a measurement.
{"formula": "Fe2Pd8Pt", "space_group": "C2/m", "property": "orbital make-up of the electronic states", "method": {"name": "r²SCAN, with Löwdin's projections of the states", "program": "our DFT code", "known_error": "In our tests on 61 crystals, our DFT code and VASP agreed within 0.05 eV on a centre and 1 point on a share nine times in ten, but another choice of orbitals often changes a share by 10 to 60% of itself, and typically moves a centre by 0.1 eV, or by 0.3 for an early metal's d and 0.7 for a metal's p."}, "notes": ["Our DFT code projects the states on free atoms' orbitals, made orthogonal by Löwdin's method, and our own script averages over energy, so counts and shares are approximate.", "A shell's centre is the mean energy of the middle 80% of its filled states, over all its element's atoms, and its marks are the means around their 10% and 90% points. Its count includes its share of the bonds, so a formally empty shell has one too.", "Energies are from the Fermi level, and states are counted down to −12 eV. A shell may have gaps between its marks, so its centre is a mean and needn't be a level. Weight in a distant band can pull a mark far out, and the centre too.", "Densities of states are of both spins, and are converged to about 5%, except beside narrow peaks and in dips. Those at the Fermi level are averaged over about 0.1 eV, so beside a steep edge they take in its tail.", "The rest of the states lies in shells that aren't named, such as most elements' outer s, or in no orbital, as between the atoms. Most metals' empty p shells aren't projected on, so their neighbours' counts and shares take in part of that weight.", "These states are calculated without spin–orbit coupling, which would split Pt 5d.", "The remaining notes are on the crystal's structure and ground state.", "r²SCAN puts the magnetic metals Cr, Fe and Co too low in energy beside many of their compounds, so one that has been made can seem unstable, most of all where that element is among its competing phases.", "r²SCAN can give a metal moments that are too large, or that the real one lacks, and can choose the wrong order."], "values": {"filled_shells": {"Fe 3d": {"electrons_per_atom": 6.3, "centre_eV": -3.98, "lower_mark_eV": -5.5, "upper_mark_eV": -1.3}, "Pd 4d": {"electrons_per_atom": 9.3, "centre_eV": -2.85, "lower_mark_eV": -5.0, "upper_mark_eV": -0.8}, "Pt 5d": {"electrons_per_atom": 9.0, "centre_eV": -2.77, "lower_mark_eV": -5.0, "upper_mark_eV": -0.6}}, "states_at_the_fermi_level_per_eV_per_atom": 0.61, "mean_states_per_eV_per_atom_in_ranges_from_the_fermi_level": {"−1.5 to 0 eV": 1.34, "−0.3 to 0 eV": 0.78, "0 to 0.3 eV": 0.57, "0 to 1.5 eV": 0.74}, "shares_at_the_fermi_level_percent": {"Pd 4d": 57, "Fe 3d": 16, "Pt 5d": 11, "the rest": 16}, "states_at_the_fermi_level_per_eV_per_atom_of_its_element": {"Fe 3d": 0.54, "Pd 4d": 0.48, "Pt 5d": 0.73}}, "structure": {"cell": {"a": 13.836, "b": 3.919, "c": 6.204, "beta": 107.31}, "sites": [["Fe", "4i", 0.277, 0, 0.3492], ["Pd", "4i", 0.1, 0, 0.4607], ["Pd", "4i", 0.1813, 0, 0.9156], ["Pd", "4i", 0.3534, 0, 0.793], ["Pd", "4i", 0.4538, 0, 0.2705], ["Pt", "2a", 0, 0, 0]], "relaxed_in": "r²SCAN", "starting_structure": "a calculated one from the Alexandria database"}, "ground_state": {"method": "r²SCAN", "program": "our DFT code", "energy_above_hull_meV_per_atom": 24, "magnetic_order": "ferromagnetic"}, "notes_on_the_results": {"notes": ["Within 1.5 eV of the Fermi level the density of states, per eV and atom and averaged over about 0.1 eV, is highest (1.72) at the lower end of that range. Within 1.5 eV of the Fermi level it is lowest (0.45) at the upper end of that range."]}, "run_times": {"this_property": ["Our DFT code, r²SCAN single point with density of states (11 atoms, 600 k-points, 3,564-point k-mesh for the density of states, spin-polarised): 3.1 min on 16 vCPUs (AMD EPYC)."]}}